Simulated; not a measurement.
{"formula": "HfPt6Cu5", "space_group": "Cmmm", "property": "plasma frequency and Fermi velocity", "method": {"name": "r²SCAN", "program": "The DFT code and BoltzTraP2 26.3.1", "known_error": "In our tests on 28 metals, its plasma frequencies missed the measured ones by 13% in the median and were mostly too high, most of all in the magnets Fe and FeSn, at 1.7 and 2.6 times the measured."}, "notes": ["BoltzTraP2 interpolated the bands from 551 irreducible k-points. The sums over the Fermi surface are at 300 K, without spin–orbit coupling. The plasma frequency is Drude's, unscreened. All electrons are taken to have one mean free path λ, which isn't calculated. Correlations that make electrons heavier are left out."], "structure": {"cell": {"a": 3.941, "b": 11.783, "c": 7.308}, "sites": [["Hf", "2a", 0, 0, 0], ["Pt", "4l", 0, 0.5, 0.2536], ["Pt", "8n", 0, 0.1687, 0.2571], ["Cu", "2d", 0, 0, 0.5], ["Cu", "4i", 0, 0.3263, 0], ["Cu", "4j", 0, 0.3376, 0.5]], "relaxed_in": "r²SCAN", "starting_structure": "a calculated one from the Alexandria database"}, "values": {"plasma_frequency_eV": 5.35, "rms_fermi_velocity_1e5_m_per_s": 6.64, "resistivity_times_mean_free_path_1e-16_ohm_m2": 11.8, "lowest_plasma_frequency_eV": 4.85, "highest_plasma_frequency_eV": 5.76, "resistivity_times_mean_free_path_along_best_axis_1e-16_ohm_m2": 10.2, "resistivity_times_mean_free_path_along_worst_axis_1e-16_ohm_m2": 14.5}, "ground_state": {"method": "r²SCAN", "program": "dft", "energy_above_hull_meV_per_atom": 32, "magnetic_order": "none"}, "notes_on_the_results": {"notes": ["The plasma frequency is 5.76 eV along a, 5.39 along b and 4.85 along c, with a root mean square of 5.35. On their own k-mesh, these sums have 0.35 states per eV and atom at the Fermi level.", "The resistivity times λ is 10.2 × 10⁻¹⁶ Ω m² along a, 11.6 along b and 14.5 along c, with a harmonic mean of 11.8."]}, "run_times": {"this_property": ["r²SCAN single point with band energies, 5 runs (12 atoms, 300 k-points): from 10 s (bands at 88 k-points) to 28 s (bands at 551 k-points) on 16 vCPUs (AMD EPYC), summing to 84 s.", "BoltzTraP2, band interpolation and Boltzmann transport, 3 runs (12 atoms, 8 bands): from 8 s (88 irreducible k-points) to 14 s (551 irreducible k-points) on 4 vCPUs, summing to 31 s.", "Together these used 24 vCPU-minutes."]}}